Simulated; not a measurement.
{"formula": "Be2Sn2As3P", "space_group": "C2", "property": "point defect", "of": {"defect": "Sn on Be's site"}, "method": {"name": "r²SCAN supercell at one k-point, searched from several starting structures in PBEsol, corrected for its size, and set against HSE06's band edges", "program": "VASP 6.6.1, with our DFT code for the band edges and the permittivity, and pydefect 0.10.1 for the correction"}, "notes": ["Charges from +2 to 0 were calculated, in a supercell of 48 atoms whose images lie 10.4 Å apart. There, at one mean-value k-point, away from Γ, VASP relaxed eleven defect structures with PBEsol, and then, with r²SCAN, the best at each charge that the defect held. A relaxation stops, often at its first step in the second functional, once it is predicted to gain under 4 meV more in the first or 8 meV in the second, and that gain is counted. One that runs out of steps may have up to 50 meV left. The size correction (after Kumagai and Oba) uses a static permittivity of 12.8 to 13.1 by axis.", "Only the nearest neighbours are listed, so longer bonds may be left out."], "caution": "Some of these results are doubtful; see the notes after them.", "values": {"host_band_gap_eV": 1.36, "stable_charges": [2, 0], "further_charges_may_be_stable": true, "transition_levels": [{"charges": "+2/0", "above_valence_band_eV": 1.19, "below_conduction_band_eV": 0.18}], "formation_energy_with_fermi_level_at_valence_band_top_eV": {"+2": -0.08, "0": 2.29}, "formation_energy_with_fermi_level_in_mid_gap_eV": 1.28, "growth_for_these_energies": {"favours_the_defect": "most", "chemical_potentials_from_elements_at_0_K_eV": {"Sn": 0.0, "Be": -0.7}, "in_equilibrium_with": ["solid BeSnAs₂ from the Materials Project", "solid SnAs (structure by analogy)"]}, "opposite_growth": {"chemical_potentials_from_elements_at_0_K_eV": {"Sn": 0.0, "Be": -0.23}, "in_equilibrium_with": ["elemental Sn", "solid BeP₂ from the Materials Project", "solid Be₃P₂ (structure by analogy)"], "adds_to_formation_energy_eV": 0.47}}, "structure": {"cell": {"a": 12.473, "b": 5.562, "c": 5.561, "beta": 116.28}, "sites": [["Be", "4c", 0.1214, 0, 0.3804], ["Sn", "4c", 0.1241, 0.4876, 0.87], ["As", "2a", 0, 0.7955, 0], ["As", "4c", 0.2499, 0.7439, 0.6952], ["P", "2b", 0, 0.1954, 0.5]], "relaxed_in": "r²SCAN", "starting_structure": "a calculated one from the Open Quantum Materials Database"}, "ground_state": {"method": "r²SCAN", "program": "our DFT code", "energy_above_hull_meV_per_atom": 3, "magnetic_order": "none"}, "notes_on_the_results": {"notes": ["Aligned by the mean electrostatic potential, HSE06's valence-band top lies 0.21 eV below r²SCAN's, and its conduction-band bottom 0.16 eV above r²SCAN's, whose gap is 0.99 eV with the supercell's settings. These values leave out spin–orbit coupling, which narrows the ground state's gap by 0.09 eV. Unless it is said below, a deep level stays put while those edges move, so its depth changes by that edge's shift.", "The level (+2/0) takes more than one electron at once, but there the charge +1 lies 0.08 eV higher by a hydrogen-like estimate, so near that a negative U isn't shown.", "At a charge of +2, it has 1 P at 2.48 Å and 3 As at 2.56 Å, where Be had 1 P at 2.19 Å and 3 As at 2.28 Å. At a charge of 0, it has 1 P at 2.53 Å, 3 As at 2.62 to 2.95 Å and 1 Sn at 3.07 Å, where Be had 1 P at 2.19 Å and 3 As at 2.28 Å, and lies 0.8 Å off the site.", "These energies put the crystal 3 meV per atom above its competing phases of other formulas, which is within the functional's error, so it is taken as level with them, which narrows the chemical potentials' range or fixes them.", "No run was made at a negative charge, since the search stops where PBEsol shows no level of the defect's own for more electrons, so such a state isn't ruled out.", "With the Fermi level less than 0.04 eV above the valence-band top its energy is below zero, so it would form until it had pushed the Fermi level back. The supercell's shape and volume were held, and the strain around this Sn reaches its images, so the formation energies may be too high or too low.", "The remaining notes are on the crystal's structure and ground state.", "At its size, the gap in r²SCAN is typically 20 to 40% too narrow, by our tests, and can be under half the real one."], "on_the_method": {"known_error": "This sort of defect wasn't checked systematically, but donors' levels deeper than 0.1 eV were 0.4 eV from measured ones on average, and anion vacancies' 0.6 eV; formation energies were 0.5 eV off for Schottky and Frenkel pairs, nearly all in halides, and a like calculation of neutral oxygen vacancies was 0.8 eV off."}}, "run_times": {"this_property": ["Our DFT code, r²SCAN single point (8 atoms, 48 k-points): 5 s on 4 vCPUs (AMD EPYC 9R45).", "Our DFT code, HSE06 single point with band energies (8 atoms, 5×5×5 k-mesh, bands at 3 k-points): 2.9 min on 16 vCPUs (AMD EPYC).", "Our DFT code, r²SCAN single point with band energies (8 atoms, 135 k-points, bands at 4 k-points): 10 s on 4 vCPUs (Intel Xeon 6975P-C).", "Our DFT code, r²SCAN DFPT Γ-point phonons, permittivity and Born charges with their ground state (8 atoms, 128 k-points, 432-point k-mesh for the density and further k-points of its own for the field's response): 55 s on 16 vCPUs (AMD EPYC).", "pydefect, finite-size charge corrections, 7 runs: 2 s each on 4 vCPUs (AMD EPYC), summing to 14 s.", "Its runs, timed or not, include those on the perfect crystal, and any on an element, but not those behind its hull of competing phases."]}}